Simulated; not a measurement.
{"material": "amorphous SiO₂/largely crystalline HfO₂ with an oxide layer of 50% Ba and 50% Li", "family": "dipole layers between amorphous silica and largely crystalline hafnia", "design": {"dopant": "Li", "codopant": "Ba", "share": 50}, "added_cations_1e14_per_cm2": {"Ba": 3.63, "Li": 3.63}, "method": "Learned potentials made this structure. NEP89 quenched the two films, and PET-MAD relaxed them, and then, with every mass set to 25 u, melted the middle of the stack at 5000 K, held it at 3200 K for 4.5 ps, cooled it to 1400 K in 9 ps and then to 100 K, and relaxed it. r²SCAN at 500 eV (PAW, Γ point, dipole correction) then relaxed it for up to 12 steps, towards 0.12 eV/Å. Atoms tagged 0 stayed where the potentials put them, and those tagged 2 moved as one body. The undoped stacks' and crystalline oxides' values were calculated beforehand in the DFT code, with the same PAW files. A threshold shift is the vacuum step of a blank, which is the same stack with a layer of HfO₂, less this stack's.", "check_against_measurements": "This method missed its check: for six elements, differences between mean shifts were 0.32 V off, where 0.25 was allowed and predicting no change gives 0.44. That supports a large change's direction, and not its size. The other quantities are unchecked. No measured shift was compared for Ba. No measured shift was compared for Li.", "limits": "There is no silicon channel, gate metal or fixed charge, and the layer was put at the interface by hand. The potentials have no explicit long-range electrostatics. PET-MAD's energies favour large dipoles more than r²SCAN's do, so it probably exaggerates differences between layers. The slab's free faces can set its gap. The melt's height is fixed by an assumed volume for each oxide, which the added thickness mostly repeats.", "note": "This is one small glass. Its step scatters from glass to glass by 0.6 to 1.2 V, depending on the layer, so only the mean of many is a prediction. A state's shares are as the DFT code divides it among the atoms, and another division would give other shares.", "zero_of_the_shifts": "The blank only adds HfO₂ to HfO₂, which should shift nothing, yet its vacuum step lies 0.26 ± 0.05 V from that of the stack with no layer, for an unknown cause. So the zero of these shifts is unsure by about that much, and those from the blank were mostly more negative than the measured ones.", "threshold_shift_of_all_cells_V": {"mean": -1.158, "standard_error": 0.077, "cells": 126, "mean_from_the_stack_with_no_layer": -0.893}, "r2SCAN": {"vacuum_step_hafnia_less_silica_eV": -1.124, "slab_gap_eV": 4.282, "highest_filled_state_shares": {"Si": 0.03, "O": 0.95, "Hf": 0.01, "Ba": 0.01, "Li": 0.01}, "lowest_empty_state_shares": {"Si": 0.0, "O": 0.4, "Hf": 0.6, "Ba": 0.0, "Li": 0.0}, "threshold_shift_V": -0.356, "largest_force_left_eV_per_angstrom": 0.114, "dopants": {"Ba": {"effective_coordination_number": 5.73, "oxygen_bond_angstrom": 2.727, "share_of_its_oxygens_on_Si": 0.72, "share_of_its_oxygens_on_Hf": 0.48}, "Li": {"effective_coordination_number": 2.59, "oxygen_bond_angstrom": 1.937, "share_of_its_oxygens_on_Si": 1.0, "share_of_its_oxygens_on_Hf": 0.0}}, "Si_O_Si_bridges": 39, "oxygens_on_one_Si": 18, "O_O_bonds": 0}, "structure_from_the_learned_potentials": {"cell_angstrom": [10.5, 10.5, 29.0], "elements": "Si O Si O O O O O O Si O O Si O O O Si O O O Si O O O Si O O O O O Si O Si Si Si Si Si Si O O O O O Si Si O O O Si O O Si O Si Si O O Si O Si O O O O Si O O O O O Si O O Hf O O O O O O O O Hf Hf O Hf O O Hf O O O O O O O O O Hf Hf Hf Hf Hf Hf Hf O Hf O O O O O Hf Hf Hf Hf O O O Hf O O O Hf O O O Hf O O O O O Hf Hf O O O O Hf O Hf O O O O Ba Ba Ba Li Li O Li O Ba O O Li", "tags": "00101001100001000111111100000101000011100011011011010110011001000110111021122122111211212121211222121211122111121121221122221122221212211212122111111111111111", "positions_angstrom": [[4.132, 8.754, 6.134], [2.688, 8.373, 5.432], [1.823, 1.536, 18.708], [7.721, 10.191, 6.495], [7.127, 8.622, 16.148], [3.812, 10.216, 6.742], [1.936, 1.716, 6.252], [4.606, 4.633, 10.69], [2.409, 8.417, 12.393], [5.612, 3.394, 6.846], [0.353, 2.418, 8.342], [10.269, 0.332, 6.848], [8.254, 7.881, 8.669], [9.654, 2.893, 10.497], [8.756, 3.938, 8.104], [3.432, 5.638, 8.552], [9.342, 2.672, 8.936], [10.468, 1.351, 12.448], [9.055, 0.622, 14.598], [4.438, 2.024, 10.457], [3.422, 8.987, 11.256], [6.617, 3.133, 11.115], [4.903, 9.132, 11.806], [1.354, 6.323, 10.108], [0.407, 1.832, 6.804], [3.043, 1.366, 8.522], [9.001, 9.326, 8.652], [4.945, 4.82, 6.422], [0.233, 7.231, 5.753], [6.845, 1.445, 15.936], [9.237, 6.753, 6.192], [3.515, 7.888, 10.027], [8.638, 3.799, 6.477], [2.546, 6.866, 9.177], [3.883, 5.871, 6.997], [1.753, 7.31, 6.279], [0.122, 0.742, 13.965], [7.433, 0.862, 14.572], [2.815, 10.399, 10.707], [9.83, 2.774, 5.976], [2.514, 5.866, 6.102], [5.71, 3.415, 8.45], [1.863, 2.346, 10.83], [2.983, 1.384, 10.119], [7.04, 8.724, 6.276], [7.184, 1.945, 13.36], [0.604, 9.687, 13.919], [8.46, 1.379, 8.458], [5.335, 3.366, 10.074], [0.581, 3.982, 12.486], [4.424, 7.41, 7.022], [6.354, 5.611, 14.624], [5.634, 8.903, 5.472], [6.245, 3.157, 12.736], [0.402, 2.682, 11.587], [9.16, 6.843, 7.815], [8.917, 5.226, 5.764], [1.334, 8.23, 13.588], [8.153, 7.209, 10.084], [3.354, 1.25, 6.953], [6.888, 8.104, 7.798], [7.246, 5.207, 15.899], [7.098, 3.296, 6.18], [4.581, 2.198, 6.442], [8.854, 0.055, 7.608], [10.401, 3.847, 17.531], [6.648, 9.973, 14.036], [1.863, 7.658, 7.899], [6.769, 4.625, 13.347], [4.723, 2.889, 13.136], [6.201, 8.568, 14.847], [8.114, 7.74, 5.529], [9.186, 1.58, 23.514], [6.723, 1.532, 18.023], [8.054, 5.046, 19.806], [6.377, 1.578, 23.564], [9.187, 5.083, 23.511], [8.072, 8.595, 19.858], [1.447, 3.329, 21.752], [3.942, 8.579, 23.515], [4.662, 8.408, 15.172], [0.084, 5.058, 19.74], [1.411, 8.633, 18.409], [10.481, 10.327, 23.14], [5.373, 5.086, 19.592], [4.215, 3.385, 19.364], [3.937, 1.585, 23.51], [5.454, 6.794, 17.681], [7.814, 1.58, 22.041], [7.86, 3.292, 17.93], [3.978, 6.828, 21.555], [8.197, 1.587, 19.828], [9.193, 8.581, 23.514], [4.762, 5.532, 14.921], [2.952, 7.313, 17.807], [3.934, 5.083, 23.515], [6.376, 5.078, 23.565], [3.972, 3.336, 21.555], [6.784, 5.103, 18.013], [5.231, 6.829, 23.141], [6.747, 8.587, 18.17], [2.566, 5.08, 22.039], [9.362, 3.387, 19.31], [9.455, 6.777, 19.48], [4.226, 6.834, 19.396], [6.697, 3.33, 21.751], [10.484, 6.829, 23.136], [10.431, 9.707, 17.655], [7.905, 10.346, 18.017], [0.262, 1.562, 19.149], [0.112, 8.539, 19.903], [9.223, 3.328, 21.557], [1.395, 5.027, 18.052], [3.523, 6.869, 15.903], [7.814, 5.08, 22.04], [4.211, 10.305, 19.437], [9.226, 10.328, 21.557], [1.127, 5.08, 23.562], [8.061, 6.843, 17.992], [9.377, 10.268, 19.365], [1.127, 1.578, 23.568], [6.383, 8.581, 23.566], [6.7, 10.328, 21.748], [5.226, 3.33, 23.138], [5.405, 10.268, 17.835], [5.339, 8.533, 19.682], [6.702, 6.831, 21.754], [5.234, 10.328, 23.139], [1.45, 10.33, 21.752], [3.977, 10.326, 21.558], [0.958, 1.762, 14.861], [9.227, 6.831, 21.554], [2.439, 2.912, 18.034], [2.569, 8.581, 22.041], [2.563, 1.58, 22.041], [2.834, 1.586, 20.004], [2.832, 5.101, 19.64], [1.453, 6.831, 21.746], [0.384, 6.867, 17.88], [10.477, 3.328, 23.141], [2.44, 0.103, 18.14], [7.819, 8.58, 22.042], [1.134, 8.578, 23.564], [2.839, 8.641, 19.926], [2.032, 7.832, 15.026], [0.229, 7.118, 13.329], [9.78, 3.744, 14.986], [3.542, 2.944, 15.469], [5.967, 6.777, 11.218], [10.084, 6.3, 9.557], [5.616, 0.123, 12.484], [5.316, 1.621, 19.57], [0.805, 5.869, 11.948], [5.297, 3.395, 17.648], [9.552, 8.067, 15.725], [2.347, 5.173, 16.269], [6.691, 7.166, 14.041], [3.433, 3.635, 11.824]]}, "structure_after_r2SCAN": {"cell_angstrom": [10.5, 10.5, 29.0], "elements": "Si O Si O O O O O O Si O O Si O O O Si O O O Si O O O Si O O O O O Si O Si Si Si Si Si Si O O O O O Si Si O O O Si O O Si O Si Si O O Si O Si O O O O Si O O O O O Si O O Hf O O O O O O O O Hf Hf O Hf O O Hf O O O O O O O O O Hf Hf Hf Hf Hf Hf Hf O Hf O O O O O Hf Hf Hf Hf O O O Hf O O O Hf O O O Hf O O O O O Hf Hf O O O O Hf O Hf O O O O Ba Ba Ba Li Li O Li O Ba O O Li", "tags": "00101001100001000111111100000101000011100011011011010110011001000110111021122122111211212121211222121211122111121121221122221122221212211212122111111111111111", "positions_angstrom": [[4.132, 8.754, 6.134], [2.688, 8.373, 5.432], [2.23, 1.722, 18.331], [7.721, 10.191, 6.495], [7.441, 8.834, 15.761], [3.812, 10.216, 6.742], [1.936, 1.716, 6.252], [4.695, 4.598, 10.698], [2.869, 8.418, 12.412], [5.612, 3.394, 6.846], [0.353, 2.418, 8.342], [10.269, 0.332, 6.848], [8.254, 7.881, 8.669], [9.707, 2.919, 10.482], [8.756, 3.938, 8.104], [3.432, 5.638, 8.552], [9.342, 2.672, 8.936], [10.68, 1.352, 12.317], [9.364, 0.602, 14.437], [4.525, 1.996, 10.456], [3.604, 9.07, 11.124], [6.804, 3.115, 10.905], [5.147, 9.3, 11.408], [1.382, 6.344, 10.134], [0.407, 1.832, 6.804], [3.043, 1.366, 8.522], [9.001, 9.326, 8.652], [4.945, 4.82, 6.422], [0.233, 7.231, 5.753], [7.164, 1.595, 15.611], [9.237, 6.753, 6.192], [3.543, 7.928, 9.936], [8.638, 3.799, 6.477], [2.546, 6.866, 9.177], [3.883, 5.871, 6.997], [1.753, 7.31, 6.279], [0.426, 0.758, 13.822], [7.781, 0.966, 14.281], [2.82, 10.444, 10.722], [9.83, 2.774, 5.976], [2.514, 5.866, 6.102], [5.71, 3.415, 8.45], [1.978, 2.456, 10.771], [3.041, 1.414, 10.11], [7.04, 8.724, 6.276], [7.717, 2.146, 13.133], [0.942, 9.724, 13.738], [8.46, 1.379, 8.458], [5.412, 3.345, 10.048], [0.65, 4.019, 12.433], [4.424, 7.41, 7.022], [6.75, 5.781, 14.254], [5.634, 8.903, 5.472], [6.63, 3.234, 12.544], [0.502, 2.733, 11.512], [9.16, 6.843, 7.815], [8.917, 5.226, 5.764], [1.755, 8.295, 13.572], [8.195, 7.214, 10.089], [3.354, 1.25, 6.953], [6.888, 8.104, 7.798], [7.672, 5.423, 15.522], [7.098, 3.296, 6.18], [4.581, 2.198, 6.442], [8.854, 0.055, 7.608], [10.857, 4.057, 17.192], [6.932, 10.162, 13.648], [1.863, 7.658, 7.899], [7.123, 4.757, 13.005], [5.156, 2.873, 13.032], [6.537, 8.735, 14.446], [8.114, 7.74, 5.529], [9.63, 1.778, 23.122], [7.123, 1.747, 17.675], [8.474, 5.232, 19.403], [6.821, 1.775, 23.173], [9.631, 5.28, 23.12], [8.5, 8.794, 19.468], [1.891, 3.526, 21.361], [4.386, 8.776, 23.124], [5.001, 8.526, 14.744], [0.506, 5.275, 19.387], [1.79, 8.807, 17.953], [10.925, 10.525, 22.749], [5.796, 5.291, 19.208], [4.629, 3.573, 19.005], [4.381, 1.783, 23.118], [5.736, 6.943, 17.211], [8.258, 1.777, 21.65], [8.299, 3.497, 17.503], [4.422, 7.026, 21.164], [8.618, 1.804, 19.431], [9.637, 8.778, 23.123], [5.17, 5.684, 14.544], [3.241, 7.3, 17.561], [4.378, 5.28, 23.124], [6.82, 5.276, 23.174], [4.416, 3.533, 21.164], [7.177, 5.274, 17.631], [5.675, 7.027, 22.749], [7.143, 8.821, 17.784], [3.01, 5.278, 21.648], [9.799, 3.598, 18.922], [9.845, 6.978, 19.087], [4.625, 7.011, 19.041], [7.141, 3.527, 21.36], [10.928, 7.027, 22.745], [10.784, 9.878, 17.253], [8.278, 10.546, 17.655], [0.678, 1.75, 18.779], [0.551, 8.736, 19.486], [9.667, 3.526, 21.166], [1.842, 5.273, 17.708], [4.021, 6.97, 15.677], [8.258, 5.277, 21.649], [4.594, 10.489, 19.05], [9.67, 10.525, 21.165], [1.572, 5.277, 23.171], [8.38, 7.045, 17.632], [9.794, 10.463, 18.957], [1.571, 1.776, 23.177], [6.827, 8.778, 23.175], [7.144, 10.526, 21.357], [5.671, 3.527, 22.747], [5.774, 10.47, 17.459], [5.748, 8.703, 19.275], [7.146, 7.028, 21.363], [5.678, 10.525, 22.748], [1.894, 10.527, 21.361], [4.421, 10.524, 21.166], [1.275, 1.793, 14.683], [9.671, 7.028, 21.163], [2.854, 3.112, 17.709], [3.014, 8.778, 21.65], [3.007, 1.777, 21.65], [3.248, 1.746, 19.618], [3.257, 5.258, 19.329], [1.897, 7.029, 21.355], [0.706, 7.039, 17.478], [10.921, 3.526, 22.75], [2.827, 0.307, 17.724], [8.263, 8.777, 21.651], [1.578, 8.775, 23.172], [3.245, 8.859, 19.505], [2.41, 8.046, 15.058], [0.696, 7.126, 13.325], [9.924, 3.725, 14.821], [3.841, 2.95, 15.21], [5.949, 6.81, 11.064], [10.073, 6.367, 9.687], [5.917, 0.28, 12.029], [5.725, 1.814, 19.207], [1.02, 5.862, 11.951], [5.722, 3.583, 17.294], [9.814, 8.018, 15.378], [2.848, 5.283, 15.946], [7.083, 7.332, 13.669], [3.654, 3.554, 11.822]]}, "run_times": ["melt and quench of 2 cells with the learned potential PET-MAD, 64 runs (158 atoms): 1,966 to 4,964 s each on 4 vCPUs (AMD EPYC, Intel Xeon).", "r²SCAN relaxation, 126 runs (158 atoms): 101 to 1,729 s each on 16 vCPUs (AMD EPYC, Intel Xeon).", "HSE06 single point, 4 runs (158 atoms): 410 to 620 s each on 16 vCPUs (AMD EPYC)."]}